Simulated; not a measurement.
{"formula": "Cu2BeSnS4", "space_group": "I-42m", "property": "point defect", "of": {"defect": "Fe on Sn's site"}, "method": {"name": "r²SCAN supercell at one k-point, searched from several starting structures in PBEsol, corrected for its size, and set against HSE06's band edges", "program": "VASP 6.6.1, with our DFT code for the band edges and the permittivity, and pydefect 0.10.1 for the correction", "known_error": "Twenty-nine levels of Ti to Cu, nearly all in tetrahedral semiconductors, were 0.2 eV from measured ones on average, but both in gaps of over 3.5 eV were 0.8 too high; formation energies were 0.5 eV off for Schottky and Frenkel pairs, nearly all in halides, and a like calculation of neutral oxygen vacancies was 0.8 eV off."}, "notes": ["Charges from +2 to −4 were calculated, in a supercell of 48 atoms whose images lie 9.9 Å apart. There, at one mean-value k-point, away from Γ, VASP relaxed 33 defect structures with PBEsol, and then, with r²SCAN, the best at each charge that the defect held. A relaxation stops, often at its first step in the second functional, once it is predicted to gain under 4 meV more in the first or 8 meV in the second, and that gain is counted. One that runs out of steps may have up to 50 meV left. The size correction (after Kumagai and Oba) uses a static permittivity of 9.6 to 10.8 by axis, from our DFT code's perturbation theory with r²SCAN. That functional gives this crystal a direct gap of only 0.34 eV, so the permittivity is a rough one, from a coarse k-mesh that avoids the points of high symmetry.", "Where Fe has a partly filled d or f shell, its levels are less sure, since r²SCAN misplaces such a shell.", "Only the nearest neighbours are listed, so longer bonds may be left out.", "The remaining notes are on the crystal's structure and ground state.", "r²SCAN puts Cu's and Ag's filled d levels too high, so such a compound's gap is typically 0.6 to 1.1 eV too narrow, and can close."], "caution": "Some of these results are doubtful; see the notes after them.", "values": {"host_band_gap_eV": 1.16, "stable_charges": [0, -1], "further_charges_may_be_stable": true, "transition_levels": [{"charges": "0/-1", "above_valence_band_eV": null, "below_conduction_band_eV": null}], "formation_energy_with_fermi_level_at_valence_band_top_eV": {"0": null, "-1": 1.18, "-2": 2.82}, "formation_energy_with_fermi_level_in_mid_gap_eV": 0.61, "growth_for_these_energies": {"favours_the_defect": "most", "chemical_potentials_from_elements_at_0_K_eV": {"Fe": -0.82, "Sn": -0.47}, "in_equilibrium_with": ["the phases into which the crystal would decompose, in its place", "solid SnS from the Materials Project", "solid Cu₃SnS₄ from Alexandria", "solid CuFeS₂ from the Materials Project"]}, "unpaired_electrons": {"-1": 5}}, "structure": {"cell": {"a": 5.23, "c": 10.712}, "sites": [["Cu", "4d", 0, 0.5, 0.25], ["Be", "2a", 0, 0, 0], ["Sn", "2b", 0, 0, 0.5], ["S", "8i", 0.2243, 0.2243, 0.1255]], "relaxed_in": "r²SCAN", "starting_structure": "a calculated one, made by putting other elements into a structure from the Materials Project or the Crystallography Open Database and relaxing it with the learned potential PET-OMat"}, "ground_state": {"method": "r²SCAN", "program": "our DFT code", "energy_above_hull_meV_per_atom": 26, "magnetic_order": "none"}, "notes_on_the_results": {"notes": ["Aligned by the mean electrostatic potential, HSE06's valence-band top lies 0.69 eV below r²SCAN's, and its conduction-band bottom 0.10 eV above r²SCAN's, whose gap is 0.36 eV with the supercell's settings. These values leave out spin–orbit coupling, which hardly changes the ground state's gap. Unless it is said below, a deep level stays put while those edges move, so its depth changes by that edge's shift.", "The level (0/−1) isn't given: a further hole may well be held like the one before it, but this method can't show how deeply. It isn't known whether the defect can turn positive.", "At a charge of −1, with five unpaired electrons and 79% of the atoms' spin on one Fe, it has 4 S at 2.31 Å, where Sn had 4 S at 2.44 Å.", "These energies put the crystal 26 meV per atom above its competing phases of other formulas, which is within the functional's error, so it is taken as level with them, which narrows the chemical potentials' range or fixes them.", "These further numbers aren't settled. By r²SCAN's own states, at +2, +1, 0, −1, −2, −3 and −4, (0/−1) lies 0.04 eV inside the valence band. A carrier in a wide orbital is counted from its band edge there, and moves with it from r²SCAN to HSE06. The energy of so spread a hole depends on the cell. At its one k-point, the perfect crystal's highest filled level lies 0.30 eV below the valence-band top.", "These numbers aren't settled, and are only for information. With the Fermi level at the valence-band top, the formation energy came out at 2.73 eV at a charge of +2 and 1.10 eV or less at 0. A bound isn't a run's energy, but that of the next charge with a weakly bound carrier added.", "With the Fermi level at the valence-band top, the formation energy is 1.34 eV at a charge of +1 and 6.59 eV at −4. By these runs those charges are never stable, and in a larger cell the defect may not keep them."]}, "run_times": {"this_property": ["Our DFT code, HSE06 single point with band energies (8 atoms, 5×5×5 k-mesh, bands at 1 k-point): 39 s on 16 vCPUs (AMD EPYC).", "Our DFT code, r²SCAN single point with band energies (8 atoms, 147 k-points, bands at 4 k-points): 9 s on 4 vCPUs (AMD EPYC).", "Our DFT code, r²SCAN DFPT permittivity and Born charges with their ground state (8 atoms, 75 k-points): 4.8 min on 4 vCPUs (AMD EPYC).", "Our DFT code, r²SCAN DFPT Γ-point phonons with their ground state (8 atoms, 75 k-points): 15 min on 4 vCPUs (AMD EPYC).", "pydefect, finite-size charge corrections, 35 runs: 2 to 3 s each on 4 vCPUs (AMD EPYC), summing to 74 s.", "Its runs, timed or not, include those on the perfect crystal, and any on an element, but not those behind its hull of competing phases."]}}